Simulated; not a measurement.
{"material": "amorphous C₃₅Si₃₅B₃₀ at 2.308 g/cm³", "nominal_atomic_percent": {"B": 30.0, "C": 35.0, "Si": 35.0}, "how_its_cells_were_made": "Learned potentials (NEPs) cooled 6 melts of about 100 atoms (starting temperature 3100 to 3300 K) at 7.1 to 120 K/ps, at the stated density. Of several coolings of each, the amorphous one of lowest energy was annealed by the learned potential PET-MAD. The amorphous ones were 6 from the NEP fitted to PBEsol. VASP, in r²SCAN+rVV10 without spin, then relaxed each glass's atoms at 0 K. Springs hindered gas molecules from forming while it was hot. The density is an input. So fast a quench leaves far more dangling bonds than a real film has, and the composition may really crystallise or unmix.", "cell": "Number 4 of 6. One cell's values scatter about the glass's.", "atoms_in_the_cell": {"B": 30, "C": 35, "Si": 35}, "structure": {"method": "A learned potential's quench, last relaxed in r²SCAN+rVV10 by our DFT code.", "cubic_cell_side_angstrom": 10.752, "positions_angstrom": {"B": [[7.32, 2.24, 7.02], [9.03, 7.6, 9.91], [0.15, 10.36, 0.84], [3.27, 7.94, 0.98], [4.65, 2.51, 1.86], [7.78, 9.22, 3.78], [8.86, 0.96, 8.48], [7.76, 6.32, 10.53], [9.42, 9.56, 1.41], [9.47, 5.8, 10.09], [9.86, 2.46, 8.07], [2.95, 0.28, 9.98], [6.21, 2.31, 2.53], [6.98, 5.68, 1.65], [6.4, 0.38, 2.31], [4.57, 3.84, 8.93], [8.28, 8.54, 2.24], [9.08, 9.16, 10.52], [4.99, 3.73, 0.63], [2.09, 6.24, 5.58], [4.65, 2.06, 0.09], [3.27, 3.11, 6.79], [5.73, 1.18, 1.14], [3.11, 4.67, 7.48], [7.45, 1.63, 1.29], [10.36, 1.18, 9.35], [10.61, 3.83, 5.81], [9.14, 10.55, 9.62], [1.81, 9.5, 2.54], [7.73, 7.09, 1.64]], "C": [[0.92, 7.14, 6.22], [10.36, 6.58, 3.53], [3.0, 8.58, 2.26], [7.08, 10.59, 3.6], [7.86, 5.19, 9.51], [8.24, 2.81, 0.49], [0.79, 9.29, 3.84], [9.41, 5.01, 6.12], [3.42, 5.81, 6.33], [8.22, 2.43, 8.25], [3.39, 7.17, 10.54], [8.82, 4.11, 3.24], [3.41, 8.81, 5.34], [5.49, 3.29, 10.03], [3.05, 4.39, 9.1], [2.86, 9.9, 9.06], [9.86, 1.32, 3.68], [4.88, 3.59, 7.46], [7.63, 2.48, 5.49], [0.56, 3.04, 1.55], [0.6, 10.23, 6.83], [10.08, 5.25, 0.66], [0.02, 10.54, 9.98], [3.0, 1.65, 10.5], [0.84, 3.87, 4.48], [3.2, 2.75, 2.48], [1.29, 0.13, 1.83], [3.9, 2.94, 5.29], [1.96, 1.02, 4.75], [9.91, 6.75, 8.88], [4.77, 1.57, 5.35], [0.08, 2.7, 9.42], [6.34, 5.39, 4.99], [2.49, 1.91, 7.56], [10.48, 2.48, 6.55]], "Si": [[8.0, 4.27, 4.96], [3.61, 0.39, 7.72], [6.39, 1.55, 4.37], [8.56, 5.79, 7.8], [10.17, 8.35, 3.11], [8.63, 0.45, 2.51], [2.91, 5.4, 10.65], [5.42, 1.76, 7.17], [2.47, 2.73, 4.21], [0.68, 0.36, 3.61], [8.37, 8.49, 5.62], [9.22, 5.68, 2.34], [6.68, 6.86, 6.32], [5.53, 5.99, 3.28], [10.39, 3.07, 3.21], [1.08, 4.89, 1.29], [1.25, 5.58, 3.68], [3.53, 0.08, 5.41], [0.96, 9.69, 8.59], [2.03, 2.73, 9.17], [9.37, 10.36, 6.83], [9.24, 1.54, 5.45], [3.86, 7.93, 3.7], [0.81, 7.38, 8.16], [3.88, 4.51, 2.05], [4.78, 4.52, 5.81], [3.12, 7.97, 8.91], [7.53, 3.7, 1.97], [7.38, 3.34, 9.69], [1.39, 8.88, 5.57], [4.22, 7.55, 6.75], [1.16, 1.28, 6.45], [10.03, 3.3, 0.24], [2.01, 1.83, 1.36], [9.98, 6.7, 5.41]]}}, "density": {"method": "It's an input.", "g_per_cm3": 2.31}, "pressure": {"method": "The static pressure at that density, in r²SCAN+rVV10 by our DFT code.", "known_error": "It was within 1.5 GPa of VASP's in 19 films. It depends on the quench, and isn't a prediction of a deposited film's stress.", "gpa": -6.2}, "thermal_conductivity": {"method": "Calculated by the harmonic theory of Allen and Feldman, in r²SCAN+rVV10 without spin, by our plane-wave PAW DFT code. That relaxed the cell's atoms again at its volume, to 0.003 eV/Å, and found its force constants by perturbation theory, at 500 eV and the k-point (¼, ¼, ¼). They were interpolated to 4×4×4 wavevectors. The long-ranged forces of the Born charges are left out in this cell, where the filled and empty levels at that k-point, which may be a defect's, lie within 0.5 eV, and the levels there are smeared by 0.05 eV. A mode's diffusivity sums its couplings to the others by the heat flux, and we gave that sum's delta function a Gaussian's standard deviation of 1.7 meV, which is four spacings of the lower half of the modes. The modes have Bose–Einstein statistics, and the structure is frozen at every temperature. Anharmonicity, the long free paths of sound waves, any electrons' heat and a film's interfaces are left out.", "known_error": "It failed its check, and can read far too low. For 17 films of silicon nitride, silicon and carbon at room temperature, it gave a median 0.7 of the measured value, and 0.4 to 1.0 for eight in ten. It told them apart no better than one constant does. Hydrogenated silicon came out at a third of the measured value, and a bulk diamond-like carbon at under a tenth. Three carbon films read 0.8 to 1.5 at room temperature, and 0.4 to 0.9 at 100 K.", "cautions": ["Some of these results are doubtful; see the notes after them."], "at_300_k_w_per_m_k": 0.989, "along_x_y_and_z_at_300_k_w_per_m_k": [0.877, 0.974, 1.12], "by_temperature_w_per_m_k": {"100 K": 0.415, "150 K": 0.645, "200 K": 0.805, "250 K": 0.914, "300 K": 0.989, "400 K": 1.08, "500 K": 1.13, "600 K": 1.16}, "notes_on_the_results": {"cautions": ["In this cell, halving or doubling the Gaussian changes the value at 100 K by 17%."]}}, "run_times": ["r²SCAN+rVV10 relaxation, perturbation theory and Allen–Feldman sums in our DFT code (100 atoms): 579 s on 16 vCPUs (AMD EPYC)."]}